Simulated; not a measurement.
{"formula": "Zr3Pt4", "space_group": "R-3", "property": "surface energy and work function", "of": {"face": "(1 1 -2 0)", "terminations": ["Zr, with Pt at 0.21 Å beneath it as cut", "2 Pt, with Zr at 0.81 Å beneath it as cut"]}, "method": {"name": "r²SCAN on a slab", "program": "dft", "known_error": "In our r²SCAN tests, work functions were 0.2 eV too low on average and up to 0.7 (37 faces of 16 crystals), and five elements' mean surface energies within 21% of measurement; compounds' are untested."}, "notes": ["The surface stress is rough: in our test on one face of a metal, it went from 0.8 to 1.9 N/m with the mesh and the thickness.", "The slab's two sides differ, so its energy and stress are their means, and any pair of numbers is in the order of the terminations.", "The slab is bare and stoichiometric. A learned potential (PET-OMat) chose its cut and starting positions, from which r²SCAN relaxed it, with its middle held. A reconstruction may have been missed, and no other thickness was tried.", "The values leave out spin–orbit coupling."], "structure": {"cell": {"a": 12.606, "c": 5.548}, "sites": [["Zr", "18f", 0.0432, 0.2158, 0.2274], ["Pt", "3a", 0, 0, 0], ["Pt", "3b", 0, 0, 0.5], ["Pt", "18f", 0.0539, 0.2703, 0.711]], "relaxed_in": "r²SCAN", "starting_structure": "a calculated one from the Materials Cloud three-dimensional crystals database, as copied in the data set Massive Atomic Diversity", "slab": {"atoms": 28, "thickness_A": 12.6, "surface_cell": {"a": 5.55, "b": 7.51, "gamma": 75.7}}}, "values": {"mean_surface_energy_J_per_m2": 1.68, "work_function_eV": [3.59, 4.48], "mean_tensile_surface_stress_averaged_over_directions_N_per_m": 1.7, "outer_atoms_move_out_from_slab_middle_A": [{"Zr": -0.2}, {"Pt": {"least": -0.3, "greatest": -0.12}}]}, "ground_state": {"method": "r²SCAN", "program": "dft", "energy_above_hull_meV_per_atom": 34, "magnetic_order": "none"}, "notes_on_the_results": {"notes": ["The cut breaks 29.7 Zr–Pt (2.79 to 3.09 Å), 9.9 Pt–Pt (2.82 to 3.34 Å) and 7.4 Zr–Zr (3.26 to 3.55 Å) bonds per nm², for the two new faces together.", "Another cut of this face gives 1.65 J/m²."]}, "run_times": {"this_property": ["The learned potential PET-OMat, first guess at the structure, which DFT may not use (14 atoms): 7 s on 4 vCPUs (AMD EPYC).", "The learned potential PET-OMat, screening and relaxations of candidate slabs, 3 runs (at most 112 atoms): from 56 s (1 face) to 5.6 min (13 faces) on 16 vCPUs, summing to 8.3 min.", "r²SCAN relaxation in a fixed cell, 6 runs (cell with vacuum): from 82 s (28 atoms, 35 k-points, 6 steps) to 3.8 min (70 atoms, 14 k-points, 9 steps) on 16 vCPUs (AMD EPYC), summing to 16 min.", "r²SCAN single point, 11 runs: from 48 s (14 atoms, 840 k-points) to 3.8 min (84 atoms, 35 k-points, cell with vacuum) on 16 vCPUs (AMD EPYC), summing to 20 min.", "Together these used 12 vCPU-hours.", "These runs were for 6 cuts of its faces together."]}}